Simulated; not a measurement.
{"formula": "YFe2", "space_group": "Fd-3m", "property": "surface energy and work function", "of": {"face": "(1 0 0)", "terminations": ["Y, with 2 Fe at 0.92 Å beneath it as cut", "2 Fe, with Y at 0.92 Å beneath it as cut"]}, "method": {"name": "r²SCAN on a slab", "program": "dft", "known_error": "In our r²SCAN tests on four faces of Fe and Ni, work functions were 0.25 to 1.0 eV too low, and Fe's mean surface energy matched measurement; other magnets' are untested."}, "notes": ["The slab was started in the crystal's magnetic order, and no other was tried at the face.", "The surface stress is rough: in our test on one face of a metal, it went from 0.8 to 1.9 N/m with the mesh and the thickness.", "The moments are sizes, for each element's outermost atoms, however deep those lie. Each is within a sphere whose radius is about 0.4 of its atom's shortest bond, so a change in that bond at the face changes the value by that alone.", "The cut breaks 36.9 Y–Fe (3.05 Å), 14.8 Fe–Fe (2.60 Å) and 7.4 Y–Y (3.19 Å) bonds per nm², for the two new faces together.", "The slab's two sides differ, so its energy and stress are their means, and any pair of numbers is in the order of the terminations.", "The slab is bare and stoichiometric. A learned potential (PET-OMat) chose its cut and starting positions, from which r²SCAN relaxed it, with its middle held. A reconstruction may have been missed, and no other thickness was tried.", "The remaining notes are on the crystal's structure and ground state.", "r²SCAN puts the magnetic metals Cr, Fe and Co too low in energy beside many of their compounds, so one that has been made can seem unstable, most of all where that element is among its competing phases.", "r²SCAN can give a metal moments that are too large, or that the real one lacks, and can choose the wrong order."], "structure": {"origin_choice": 2, "cell": {"a": 7.36}, "sites": [["Y", "8a", 0.125, 0.125, 0.125], ["Fe", "16d", 0.5, 0.5, 0.5]], "relaxed_in": "r²SCAN", "starting_structure": "a calculated one from the Materials Project", "slab": {"atoms": 18, "thickness_A": 11.0, "surface_cell": {"a": 5.2, "b": 5.2, "gamma": 90.0}}}, "values": {"mean_surface_energy_J_per_m2": 1.58, "work_function_eV": [2.78, 3.56], "mean_tensile_surface_stress_averaged_over_directions_N_per_m": 0.9, "outer_atoms_move_out_from_slab_middle_A": [{"Y": 0.11}, {"Fe": -0.26}], "moment_within_spheres_of_topmost_atoms_μB": [{"Y": 0.45, "Fe": 2.84}, {"Y": 0.38, "Fe": 2.85}], "their_moment_within_spheres_in_the_crystal_μB": [{"Y": 0.56, "Fe": 2.58}, {"Y": 0.56, "Fe": 2.58}]}, "ground_state": {"method": "r²SCAN", "program": "dft", "energy_above_hull_meV_per_atom": 56, "magnetic_order": "ferrimagnetic"}, "notes_on_the_results": {"notes": ["Another cut of this face gives 1.54 J/m².", "Another cut of this face gives 1.48 J/m²."]}, "run_times": {"this_property": ["The learned potential PET-OMat, first guess at the structure, which DFT may not use (6 atoms): 11 s on 4 vCPUs (Intel Xeon).", "The learned potential PET-OMat, screening and relaxations of candidate slabs, 3 runs (at most 96 atoms): from 30 s (1 face) to 2.4 min (7 faces) on 16 vCPUs (AMD EPYC), summing to 3.5 min.", "r²SCAN relaxation in a fixed cell, 7 runs (spin-polarised, cell with vacuum): from 26 s (18 atoms, 49 k-points, 4 steps) to 3.3 min (48 atoms, 20 k-points, 6 steps) on 16 vCPUs (AMD EPYC), summing to 11 min.", "r²SCAN single point, 11 runs (spin-polarised): from 36 s (18 atoms, 121 k-points, cell with vacuum) to 3.2 min (48 atoms, 48 k-points, cell with vacuum) on 16 vCPUs (AMD EPYC), summing to 18 min.", "r²SCAN single point, 3 runs (6 atoms, spin-polarised): from 89 s (1,936 k-points) to 3.3 min (2,200 k-points) on 4 vCPUs (AMD EPYC), summing to 6.5 min.", "Together these used 9.2 vCPU-hours.", "These runs were for 7 cuts of its faces together."]}}